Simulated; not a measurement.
{"formula": "Ni7RhPt2", "space_group": "P-1", "property": "relaxed structure and formation energy", "method": {"name": "r²SCAN", "program": "dft", "known_error": "On magnetic metals in our tests, it missed measured formation enthalpies by 0.08 eV per atom and volumes by 2% on average. Its competing phases and elements may have used any of our builds. Put on one zero, their energies agreed within 0.13 meV per atom in nine of ten, but about one magnetic run in fifty ended in another state."}, "notes": ["A learned potential took the relaxation's first steps, and DFT finished it. No distortion of lower symmetry was looked for, except any that an order of spins or orbitals brings, so the crystal may be unstable against one.", "The values with spin–orbit coupling rest on a further run, with no atom moved and the spins started along c. All the others leave it out.", "The hull is built from a list of measured and predicted phases of these elements, in the same method. Most of those were relaxed by a learned potential and then loosely by DFT, which in a few left the potential's cell as it was.", "In our tests the cohesive energies of 22 transition metals missed by 0.4 eV per atom on average, and a compound carries its elements' errors in proportion.", "The states at the Fermi level are averaged over about 0.1 eV.", "A label such as Ni1 counts that element's sites, in the structure's order.", "The formation energy is relative to ferromagnetic fcc Ni, fcc Rh and fcc Pt.", "Our list of phases has no other structure of this formula, so none was compared.", "r²SCAN can give a metal moments that are too large, or that the real one lacks, and can choose the wrong order."], "values": {"formation_energy_eV_per_atom": -0.049, "energy_above_hull_meV_per_atom": 23, "cohesive_energy_eV_per_atom": 4.99, "band_gap_eV": 0.0, "states_at_fermi_level_per_eV_per_atom": 0.92, "unenhanced_sommerfeld_coefficient_mJ_per_K2_per_mol_of_atoms": 2.16, "density_g_per_cm3": 12.42, "volume_Å3_per_atom": 12.09, "magnetic_order": "ferromagnetic", "kind_of_order_is_decided_in_this_method": true, "net_moment_μB_per_formula_unit": 6.71, "formation_energy_with_spin_orbit_eV_per_atom": -0.049, "band_gap_with_spin_orbit_eV": 0.0, "states_at_fermi_level_with_spin_orbit_per_eV_per_atom": 0.96, "dimensions_of_bonding": 3, "is_polar": false, "nearest_neighbours_Å": {"Ni–Ni": 2.49, "Ni–Pt": 2.49, "Ni–Rh": 2.56}, "neighbours": {"Ni1": "2 Pt at 2.53 Å and 10 Ni (2 at 2.53, 6 at 2.56 and 2 at 2.61 Å) [cuboctahedron]", "Ni2": "9 Ni at 2.49 to 2.66 Å, 2 Pt at 2.55 and 2.59 Å and 1 Rh at 2.59 Å [cuboctahedron]", "Ni3": "7 Ni at 2.54 to 2.66 Å, 2 Rh at 2.56 Å and 3 Pt (1 at 2.57, 1 at 2.62 and 1 at 2.63 Å) [cuboctahedron]", "Ni4": "3 Pt (1 at 2.49 and 2 at 2.56 Å), 8 Ni at 2.54 to 2.60 Å and 1 Rh at 2.59 Å [cuboctahedron]", "Rh": "8 Ni (4 at 2.56 and 4 at 2.59 Å) and 4 Pt (2 at 2.63 and 2 at 2.64 Å) [cuboctahedron]", "Pt": "9 Ni at 2.49 to 2.63 Å, 2 Rh at 2.63 and 2.64 Å and 1 Pt at 2.73 Å [cuboctahedron]"}, "lowest_mixture_of_other_formulas": [{"formula": "Ni3Pt", "space_group": "Pm-3m", "share_of_atoms": 0.8, "formation_energy_eV_per_atom": -0.09, "structure_is_from": "the Materials Project"}, {"formula": "Ni4Rh", "space_group": "I4/m", "share_of_atoms": 0.125, "formation_energy_eV_per_atom": -0.002, "structure_is_from": "Alexandria"}, {"formula": "Rh", "share_of_atoms": 0.075}], "energy_above_that_mixture_meV_per_atom": 23}, "structure": {"cell": {"a": 4.426, "b": 4.499, "c": 6.8, "alpha": 103.05, "beta": 108.51, "gamma": 99.57}, "sites": [["Ni", "1a", 0, 0, 0], ["Ni", "2i", 0.1953, 0.5877, 0.1924], ["Ni", "2i", 0.4001, 0.2042, 0.3966], ["Ni", "2i", 0.4014, 0.703, 0.9016], ["Rh", "1g", 0, 0.5, 0.5], ["Pt", "2i", 0.212, 0.1083, 0.7119]], "relaxed_in": "r²SCAN", "before_relaxation": {"source": "a calculated one from the Alexandria database", "space_group": "P-1", "cell": {"a": 4.459, "b": 4.544, "c": 6.854, "alpha": 103, "beta": 108.49, "gamma": 99.58}, "sites": [["Ni", "1a", 0, 0, 0], ["Ni", "2i", 0.1962, 0.5878, 0.1927], ["Ni", "2i", 0.4001, 0.2025, 0.3966], ["Ni", "2i", 0.4012, 0.702, 0.9015], ["Rh", "1g", 0, 0.5, 0.5], ["Pt", "2i", 0.2107, 0.1075, 0.7115]]}}, "run_times": {"relaxation_and_ground_state": ["The learned potential PET-OMat, first guess at the structure, which DFT may not use (10 atoms): 7 s on 4 vCPUs (Intel Xeon).", "r²SCAN single point (10 atoms, 84 k-points, spin-polarised): 26 s on 4 vCPUs (AMD EPYC).", "r²SCAN single point, 49 runs: from 9 s (10 atoms, 300 k-points, light settings) to 2.1 min (20 atoms, 150 k-points, spin-polarised, light settings) on 16 vCPUs (AMD EPYC), summing to 29 min.", "r²SCAN relaxation, 5 runs (spin-polarised): from 53 s (10 atoms, 320 k-points, 5 steps) to 93 s (10 atoms, 847 k-points, 4 steps) on 16 vCPUs (AMD EPYC), summing to 5.6 min.", "r²SCAN single point with band energies, 3 runs (10 atoms, 847 k-points, spin-polarised): from 83 s (bands at 289 k-points) to 89 s (bands at 290 k-points) on 16 vCPUs (AMD EPYC), summing to 4.3 min.", "r²SCAN single point with density of states (10 atoms, 196 k-points, 1,568-point k-mesh for the density of states, spin-polarised): 35 s on 16 vCPUs (AMD EPYC).", "r²SCAN+SOC single point with density of states (10 atoms, 196 k-points, 1,568-point k-mesh for the density of states): 3.0 min on 16 vCPUs (AMD EPYC).", "Together these used 11 vCPU-hours."]}}